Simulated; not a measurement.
{"step": "Hf(CH3)(NH2)Cp2* → Hf(CH3)Cp2* + NH2*", "abbreviations": {"Cp": "cyclopentadienyl, C5H5"}, "face": "HfN(100)", "about": "Part of a network of reactions for the thermal atomic layer deposition of HfN on itself. The slab was cut from the crystal at rev-vdW-DF2's lattice (a = 4.529 Å), and is 6.9 Å thick, with its lowest 50% of atoms held and Hf and N outermost. In rev-vdW-DF2 it had the lowest surface energy of 6 endings with the film's own formula, of 6 low-index faces that aren't polar, each in its smallest cell. In rev-vdW-DF2's tests of this slab with Cl, CO and an adatom, a finer k-mesh than the energies' moved an energy of adsorption by up to 0.02 eV (1.1%), a wider cell (where the site was the same) by 0.01 eV (0.6%), and more held layers by 0.07 eV (3.0%), where the percentages are of those energies' mean size. Its low work function can bring the program's warning of density in the vacuum, but 7.5 Å more vacuum moved the energies of NH₃, NH₂ and Br by at most 0.001 eV (0.1% of their binding). Vibrations are taken on a rigid slab, so by the reduced mass the stretch of a bond to one of its N, other than H's, can be a quarter or more too low.", "method": "Plane-wave PAW DFT in our DFT code. rev-vdW-DF2 made the structures and vibrations, from starts that learned potentials proposed, and r²SCAN+rVV10, optB88-vdW and RPBE are single points on those structures. optB88-vdW is close kin to rev-vdW-DF2, so their agreement shows little, and RPBE has no dispersion, so it binds large fragments too weakly. A star marks what is adsorbed. Each fragment is alone in its cell on a clean face, where a film that grows is crowded and rough. Energies are electronic, with no zero-point energy unless they say so. The slab is Hf60N60, with its lowest 60 atoms held, in a cell of 1.54 nm² by 27.5 Å, with a dipole correction. Its k-mesh is 2×2 shifted for structures and 3×3 shifted for energies, which are extrapolated from a Gaussian smearing of 0.2 eV. Each energy had a search for lower electronic states. rev-vdW-DF2's also tested for a magnet, and the other methods have spin only where it found one. Wavenumbers are with the slab held still, so by the reduced mass the stretch of a bond to one of its atoms is too low, by up to about half where that atom is much the lighter. Reactants and products are each at their lowest found, and apart, from runs that aren't among those timed here. Atoms count as bonded within 1.22 times the sum of their covalent radii plus 0.1 Å, and hollows of different stacking aren't told apart.", "search": "The learned potential PET-MAD began 18 scans and 40 guesses with the bonds half made, and refined the lowest, which it also tried at 24 other places. Another learned potential climbed from 32 copies of the lowest tops. DFT tried 1 of the lowest paths, and a lower one may exist. Moves between sites and conformers are taken to be faster than the step. One calculator jumped between all these structures, which is the likely cause of any warning on its trajectory's energy.", "known_errors": ["Against 15 barriers of small molecules on Ru, Rh, Ir and NiAl, derived from measurements (three are those of functionals that match molecular beams, one of them RPBE), the mean absolute error was 0.41 eV (46% of the mean size) in rev-vdW-DF2, 0.50 (55%) in r²SCAN+rVV10, 0.35 (39%) in optB88-vdW and 0.16 (18%) in RPBE. On average rev-vdW-DF2 put the 7 from the gas 0.56 eV (77%) too low, the 5 splittings on the surface 0.29 eV (31%) too low and the 3 recombinations 0.28 eV (22%) too high. In rev-vdW-DF2, 29 differences between them of over 0.2 eV (0.87 on average) were 58% off, and 86% had the right sign. So rev-vdW-DF2 missed our pass mark (0.2 eV and 25%, with differences under 50% off and 85% right in sign). RPBE met it. Trends between faces are barely tested. No measured case had a halogen, a precursor or a large ligand, or was on Mo or a silicide.", "In all 26 whole reactions that were checked against tabulated enthalpies (of metal halides, carbonyls and RuO₄), all four methods put the way from the gaseous precursor to the film too far uphill, by a mean 1.6 to 1.9 eV a molecule (47% to 57% of the mean size). Their spread doesn't show this error, and how it's shared among the steps is unknown.", "A random 162 steps were searched again on PET-MAD alone, about three times as hard and from another seed. In rev-vdW-DF2 its top was over 0.1 eV lower (about 14% of a typical barrier) in 24, and that much higher in 11. Only 10 of the lower ones were converged saddles that lead to the products, and those were at most 0.5 eV lower.", "As a test of the program alone, VASP made r²SCAN+rVV10 single points on the same structures for 1099 steps of smaller fragments without spin. Its barriers differed from our DFT code's by a mean 0.004 eV (0.6% of their mean size), and by at most 0.03."], "outcome": "The top is a saddle that was converged on DFT's forces, with a negative curvature along its mode. DFT relaxations from its two sides gave the structures before and after it. Those could stop at 0.05 eV/Å, so either may be a shelf and no true minimum.", "top_above_the_reactants_eV": {"r²SCAN+rVV10": 0.85, "optB88-vdW": 0.82, "RPBE": 0.84}, "reaction_energy_eV": {"rev-vdW-DF2": 0.39, "r²SCAN+rVV10": 0.36, "optB88-vdW": 0.43, "RPBE": 0.41, "range": "0.07 eV, 18% of their mean size (0.07 eV without RPBE)", "signs": "agree"}, "rates": {"about": "By transition-state theory, at kT/h over the highest in free energy of the top and the two sides, with no tunnelling, diffusion or count of equivalent paths. Where two fragments meet, a constant is per site, and is to be multiplied by both coverages. The adsorbate's atoms vibrate harmonically on a rigid slab, with imaginary modes and those under 50 cm⁻¹ raised to that, which understates the entropy of what is loosely bound.", "°C": [200, 300, 400], "forward": {"rev-vdW-DF2_zero_point_change_to_the_top_eV": -0.06, "rev-vdW-DF2_prefactor_over_the_top_at_300_°C_per_s": "1.1e+13", "log10_rate_constant_per_s": {"rev-vdW-DF2": [4.7, 6.2, 7.3], "r²SCAN+rVV10": [4.6, 6.1, 7.2], "optB88-vdW": [4.8, 6.3, 7.4], "RPBE": [4.7, 6.2, 7.3], "range": [0.2, 0.2, 0.2], "range_without_RPBE": [0.2, 0.2, 0.2]}}, "backward": {"rev-vdW-DF2_zero_point_change_to_the_top_eV": -0.11, "rev-vdW-DF2_prefactor_over_the_top_at_300_°C_per_s": "1.8e+13", "log10_rate_constant_per_s": {"rev-vdW-DF2": [9.5, 10.3, 10.8], "r²SCAN+rVV10": [9.1, 9.9, 10.5], "optB88-vdW": [10.1, 10.7, 11.2], "RPBE": [9.8, 10.4, 10.9], "range": [1.0, 0.8, 0.7], "range_without_RPBE": [1.0, 0.8, 0.7]}}}, "in_rev-vdW-DF2": {"apart": {"Hf(CH3)(NH2)Cp2*": "Hf to 4 Hf and 1 N; C to 1 Hf (×3); H to 1 Hf; N to 1 Hf", "Hf(CH3)Cp2*": "Hf to 4 Hf and 1 N; C to 1 Hf (×3); H to 1 Hf (×2)", "NH2*": "N to 2 Hf"}, "along_the_path": {"before": {"eV_against_the_top_on_the_structures_mesh": -0.82, "parting_Hf1–N26_Å": 2.27, "bonded": "Hf to 4 Hf and 1 N; C to 1 Hf (×3); H to 1 Hf; N to 1 Hf"}, "top": {"eV_against_the_top_on_the_structures_mesh": 0.0, "parting_Hf1–N26_Å": 3.13, "bonded": "Hf to 4 Hf and 1 N; C to 1 Hf (×3); H to 1 Hf; N to 1 Hf"}, "after": {"eV_against_the_top_on_the_structures_mesh": -0.3, "parting_Hf1–N26_Å": 3.87, "bonded": "Hf to 4 Hf and 1 N; C to 1 Hf (×3); H to 1 Hf (×2); N to 2 Hf"}}, "at_the_top": {"bonds_to_the_slab_Å": {"Hf1–N(s)": [2.24], "Hf1–Hf(s)": [3.2, 3.21, 3.23, 3.28], "C2–Hf(s)": [2.43], "C10–Hf(s)": [2.6], "C20–Hf(s)": [2.7], "H21–Hf(s)": [2.34], "N26–Hf(s)": [2.23]}, "own_bonds_Å": {"Hf1–C2": 2.36, "Hf1–C8": 2.44, "C6–C8": 1.43, "Hf1–C10": 2.82, "C8–C10": 1.46, "C10–C12": 1.44, "C6–C14": 1.4, "C12–C14": 1.41, "Hf1–C16": 2.53, "Hf1–C18": 2.48, "C16–C18": 1.41, "Hf1–C20": 2.46, "C18–C20": 1.44, "Hf1–C22": 2.54, "C20–C22": 1.43, "Hf1–C24": 2.58, "C16–C24": 1.42, "C22–C24": 1.41}, "bader_charge_e": -0.98, "bader_charges_e": {"Hf1": 1.74, "C2": -0.6, "C6": -0.05, "C8": -0.26, "C10": -0.33, "C12": -0.1, "C14": -0.04, "C16": -0.14, "C18": -0.18, "C20": -0.32, "C22": -0.12, "C24": -0.12, "N26": -1.27}, "work_function_eV": {"clean": 2.87, "with_it": 2.86}, "d_band_centre_of_the_bonded_atoms_when_clean_eV": 1.44, "largest_move_of_a_slab_atom_Å": 0.19, "wavenumbers_cm-1": "199i 58 59 66 93 98 117 120 125 132 144 165 176 215 231 245 265 275 286 341 349 405 459 492 533 582 584 594 596 610 616 663 693 704 746 757 782 806 813 824 832 841 868 876 899 957 973 980 1004 1029 1045 1051 1055 1089 1108 1153 1210 1231 1288 1326 1332 1360 1371 1397 1406 1410 1415 1423 1491 2797 2890 2932 2963 3023 3026 3061 3100 3117 3119 3128 3135 3146 3353 3460", "structure_Å": "Hf1 0.00 0.00 2.27; C2 1.38 1.91 2.43; H3 1.38 1.92 3.53; H4 1.09 2.95 2.17; H5 2.45 1.77 2.18; C6 2.44 -0.31 4.49; H7 2.18 0.17 5.43; C8 1.57 -1.15 3.73; H9 0.79 -1.77 4.19; C10 2.32 -1.57 2.55; H11 2.17 -2.57 2.11; C12 3.64 -1.01 2.68; H13 4.52 -1.34 2.12; C14 3.67 -0.20 3.84; H15 4.52 0.39 4.17; C16 -1.61 -0.51 4.15; H17 -1.54 -1.48 4.65; C18 -2.36 -0.23 2.99; H19 -3.02 -0.92 2.46; C20 -2.15 1.15 2.64; H21 -2.82 1.76 2.02; C22 -1.29 1.70 3.64; H23 -0.95 2.73 3.67; C24 -0.96 0.69 4.56; H25 -0.29 0.79 5.41; N26 -0.73 -3.03 1.99; H27 0.16 -3.13 2.48; H28 -1.47 -3.26 2.66; Hf(s) 1.20 1.94 0.01; Hf(s) 2.05 -1.18 -0.01; Hf(s) -1.92 1.16 -0.05; Hf(s) -1.12 -2.01 0.04; N(s) 0.05 -0.05 0.03"}}, "notes": ["Whatever has over nine atoms other than H is in a wider cell than the rest. Each energy is taken against its own cell's clean slab."], "run_times": ["a search for a fragment's poses with the learned potential PET-MAD (148 atoms): 2,033 s on 16 vCPUs (Intel Xeon).", "a search for a step's saddles with the learned potential PET-MAD (148 atoms): 1,608 s on 16 vCPUs (Intel Xeon).", "rev-vdW-DF2 search for a saddle and its ends in our DFT code, with the learned potential PET-MAD choosing the steps (148 atoms): 1,943 s on 16 vCPUs (Intel Xeon).", "rev-vdW-DF2 relaxation of a slab in our DFT code (120 atoms): 125 s on 16 vCPUs (AMD EPYC).", "a run of our DFT code that needed more memory, 2 runs (120 to 148 atoms): 250 to 345 s each on 16 vCPUs (AMD EPYC).", "rev-vdW-DF2 single point on a slab in our DFT code, with a search for lower electronic states, 2 runs (120 to 148 atoms): 613 to 1,102 s each on 32 vCPUs (AMD EPYC, Intel Xeon).", "r²SCAN+rVV10 single point on a slab in our DFT code, with a search for lower electronic states, 2 runs (120 to 148 atoms): 738 to 994 s each on 16 vCPUs (AMD EPYC, Intel Xeon).", "optB88-vdW single point on a slab in our DFT code, with a search for lower electronic states, 2 runs (120 to 148 atoms): 318 to 323 s each on 16 vCPUs (AMD EPYC, Intel Xeon).", "RPBE single point on a slab in our DFT code, with a search for lower electronic states, 2 runs (120 to 148 atoms): 226 to 280 s each on 16 vCPUs (AMD EPYC, Intel Xeon).", "rev-vdW-DF2 single point on a slab in our DFT code, with a search for lower electronic states (120 atoms): 122 s on 16 vCPUs (AMD EPYC).", "searches for saddles and their ends with a learned potential, and not DFT (148 atoms): 30 s on one shared H100.", "rev-vdW-DF2 force constants of an adsorbate by finite differences in our DFT code, 5 runs (148 atoms): 1,312 to 2,540 s each on 16 vCPUs (AMD EPYC)."]}